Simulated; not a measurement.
{"material": "W₅Si₃ on GaAs(110)", "family": "metallic compounds on III–V and II–VI semiconductors", "design": {"semiconductor": "GaAs", "face": "(110)", "contact": "W5Si3"}, "name": "W₅Si₃ on GaAs(110)", "semiconductor": "GaAs", "semiconductor_face": "(110)", "contact": "W5Si3", "contact_structure": "W₅Si₃ type", "contact_space_group": "I4/mcm", "spin": "none, so any magnetic order is left out", "terminating_element": null, "segregated_element": null, "method": "Periodic cells of alternating semiconductor and contact, each with two interfaces and its own orientation of the contact, which takes the strain. The learned potential PET-MAD chose each cell's endings and arrangement. Our DFT code then relaxed all but the semiconductor's middle in r²SCAN (PAW, 480 eV). A barrier joins r²SCAN's Fermi level to the bulk's HSE06 band edges through the electrostatic potential in that middle, with spin–orbit coupling in the valence edge. It and the interface energy are means of the cell's two interfaces. The interface energy is against the bulk semiconductor and the strained contact, whose strain energy is the learned potential's, at the chemical potentials given, which are in the middle of any range that is left free, and against the pure element for any added atoms. That with no reservoir has each cell at the potentials that favour it least, of those that the two crystals allow. A relaxation has settled once its forces are under 0.12 eV/Å and the next step promises under 0.03 eV, or once they are under 0.35 eV/Å and two steps have gained under 0.03 eV.", "check_against_measurements": {"summary": "This method failed its comparison with measurements on such contacts. Against 47 published barriers of cleanly laid contacts on III–V crystals, nearly all pure metals and two on an antimony-covered face, it was 0.30 eV off (root mean square), and 0.19 eV too low on average. The difference between two contacts on one crystal was 0.22 eV off, which is worse than the 0.17 eV of predicting none, though the difference between two semiconductors under one metal did beat that. These compounds, the ordered alloys and interface energies are unchecked. So these values are this method's, and aren't known to be a real contact's.", "properties": {}}, "notes": ["with one cell, the barrier is that of the arrangement found, and another search could give a different one", "arsenic's chemical potential is against its layers as r²SCAN relaxed them, which lie much further apart than in grey arsenic", "every interface is clean and at 0 K; the search lets the outer 3 to 4 Å of each crystal mix, which for a reactive metal can take up most or all of the contact, as that may be only 11 Å thick", "the search is short and can miss the lowest arrangement, and the barriers have no image lowering or band bending", "the k-mesh is shifted to leave out the zone's centre, so states at a band's very edge aren't sampled; a negative barrier means that the Fermi level lies in the band, and its size is rough", "VASP supplied the band edges' small steps from the k-mesh to the true extrema, and the spin–orbit shift"], "electron_barrier_eV": 0.72, "hole_barrier_eV": 0.51, "hse06_band_gap_eV": 1.23, "interface_energy_J_per_m2": 1.65, "interface_energy_with_no_reservoir_J_per_m2": 1.8, "values_are": "means over the cells", "cells_without_a_result": 0, "barrier_standard_error_eV": 0.14, "barrier_standard_error_is": "from the 0.14 eV by which such a contact's cells usually scatter", "chemical_potentials_against_the_elements_eV": {"Ga": -0.45, "As": -0.45, "W": -0.13, "Si": -0.21}, "cells": [{"contact_face": "(110)", "contact_strains_percent": [-3.7, -6.3], "area_angstrom2": 91.0, "formula": "As52Ga52Si45W61", "electron_barrier_eV": 0.72, "hole_barrier_eV": 0.51, "interface_energy_J_per_m2": 1.65, "rough_electron_barriers_at_the_semiconductors_upper_and_lower_faces_from_the_field_in_its_middle_eV": [0.61, 0.83], "k_mesh": [4, 2, 1], "largest_force_eV_per_angstrom": 0.052, "relaxation_settled": true, "thickest_mixed_layer_angstrom": 0.0, "contact_atoms": 106, "contact_atoms_over_3.6_angstrom_from_the_semiconductors": 80, "structure_from_the_learned_potential": {"lattice_angstrom": [[4.01, 5.671, 0.0], [-12.029, 5.671, 0.0], [-3.505, -1.214, 42.96]], "species": ["W", "W", "W", "W", "W", "W", "W", "Si", "W", "W", "Si", "Si", "W", "W", "W", "Si", "Si", "Si", "Si", "Si", "Si", "Ga", "As", "Ga", "As", "Ga", "As", "Ga", "As", "As", "As", "Ga", "As", "As", "Ga", "Ga", "Ga", "Ga", "Ga", "As", "Ga", "Ga", "As", "As", "As", "Ga", "As", "Ga", "As", "Ga", "As", "Ga", "As", "Ga", "As", "Ga", "As", "Ga", "As", "Ga", "As", "Ga", "As", "Ga", "As", "Ga", "As", "Ga", "As", "Ga", "As", "Ga", "As", "Ga", "As", "Ga", "As", "Ga", "As", "Ga", "As", "Ga", "As", "Ga", "As", "Ga", "As", "Ga", "As", "Ga", "As", "Ga", "As", "Ga", "As", "Ga", "As", "Ga", "As", "Ga", "As", "As", "As", "As", "As", "Ga", "Ga", "Ga", "Ga", "Ga", "Ga", "As", "Ga", "Ga", "As", "As", "As", "As", "Ga", "As", "As", "Ga", "Ga", "Ga", "As", "Si", "Si", "Si", "W", "Si", "Si", "Si", "Si", "Si", "Si", "W", "W", "W", "W", "W", "Si", "W", "Si", "Si", "W", "W", "W", "W", "W", "W", "Si", "Si", "Si", "Si", "Si", "Si", "W", "W", "W", "W", "W", "W", "W", "W", "W", "W", "W", "W", "Si", "Si", "Si", "W", "W", "W", "W", "W", "W", "Si", "Si", "Si", "Si", "Si", "Si", "W", "W", "W", "W", "W", "W", "Si", "Si", "Si", "W", "W", "W", "W", "W", "W", "Si", "Si", "Si", "Si", "Si", "Si", "W", "W", "W", "W", "W", "W"], "cartesian_positions_angstrom": [[-1.477, 3.225, -16.19], [-4.21, 7.055, -16.154], [2.253, 5.898, -16.136], [-7.101, 7.77, -16.099], [-4.46, 4.054, -16.152], [-6.844, 10.795, -16.065], [-2.081, 5.692, -15.263], [-2.291, 8.333, -15.215], [-9.238, 9.106, -15.179], [0.124, 7.232, -15.239], [0.359, 4.592, -15.157], [-8.975, 6.458, -15.086], [0.654, 1.949, -15.058], [-6.55, 5.325, -15.008], [-4.7, 9.465, -14.984], [-2.954, 3.638, -14.12], [3.712, 5.574, -13.971], [-6.954, 9.253, -13.93], [-1.666, 1.768, -13.913], [-5.614, 7.382, -13.868], [-4.248, 5.542, -13.879], [-0.894, 6.236, -12.988], [-7.524, 4.354, -12.678], [1.614, 2.744, -12.526], [-8.311, 9.862, -12.062], [-1.869, 8.337, -11.925], [-4.034, 4.253, -11.759], [-1.927, 2.946, -11.678], [-0.028, 4.395, -11.674], [-5.988, 7.279, -10.334], [-10.003, 7.061, -10.331], [-7.882, 5.713, -10.334], [-2.026, 7.122, -9.822], [-1.973, 1.361, -9.882], [-7.944, 11.308, -9.984], [-4.113, 5.848, -9.86], [-0.016, 5.727, -9.706], [-5.988, 8.416, -8.136], [-9.977, 8.415, -8.135], [-8.074, 4.331, -8.155], [-2.077, 8.616, -7.925], [-2.011, 2.864, -7.961], [-7.988, 9.865, -8.024], [-4.028, 4.267, -7.992], [0.042, 4.168, -7.897], [-8.019, 5.671, -6.015], [-6.015, 7.088, -6.015], [-4.01, 5.671, -6.015], [-2.005, 7.088, -6.015], [0.0, 0.0, -6.015], [-10.024, 7.088, -6.015], [0.0, 5.671, -6.015], [-2.005, 1.418, -6.015], [-6.015, 8.506, -4.01], [-8.019, 4.253, -4.01], [-6.015, 2.835, -4.01], [-4.01, 4.253, -4.01], [2.005, 2.835, -4.01], [-8.019, 9.924, -4.01], [-2.005, 2.835, -4.01], [0.0, 4.253, -4.01], [-8.019, 5.671, -2.005], [-6.015, 7.088, -2.005], [-4.01, 5.671, -2.005], [-2.005, 7.088, -2.005], [-12.029, 5.671, -2.005], [-10.024, 7.088, -2.005], [0.0, 5.671, -2.005], [-2.005, 1.418, -2.005], [-6.015, 8.506, 0.0], [-8.019, 4.253, 0.0], [-6.015, 2.835, 0.0], [-4.01, 4.253, 0.0], [2.005, 2.835, 0.0], [-8.019, 9.924, 0.0], [-2.005, 2.835, 0.0], [0.0, 4.253, 0.0], [-8.019, 5.671, 2.005], [-6.015, 7.088, 2.005], [-4.01, 5.671, 2.005], [-2.005, 7.088, 2.005], [0.0, 0.0, 2.005], [-10.024, 7.088, 2.005], [0.0, 5.671, 2.005], [-2.005, 1.418, 2.005], [-6.015, 8.506, 4.01], [-8.019, 4.253, 4.01], [-6.015, 2.835, 4.01], [-4.01, 4.253, 4.01], [-10.024, 8.506, 4.01], [-8.019, 9.924, 4.01], [-2.005, 2.835, 4.01], [0.0, 4.253, 4.01], [-8.019, 5.671, 6.015], [-6.015, 7.088, 6.015], [-4.01, 5.671, 6.015], [-2.005, 7.088, 6.015], [0.0, 0.0, 6.015], [-10.024, 7.088, 6.015], [0.0, 5.671, 6.015], [-2.005, 1.418, 6.015], [-8.036, 9.881, 7.961], [-8.021, 4.244, 8.036], [-0.004, 4.285, 8.045], [-3.989, 4.258, 8.079], [-6.018, 8.521, 7.959], [-1.981, 2.848, 8.01], [-10.056, 8.494, 8.032], [-1.995, 8.503, 8.052], [-8.029, 11.242, 9.953], [-8.056, 5.702, 10.017], [-6.044, 7.078, 9.894], [-0.007, 5.719, 10.059], [-4.009, 5.721, 10.076], [-1.954, 1.403, 10.002], [-10.076, 7.044, 10.034], [-2.002, 7.153, 10.139], [-7.979, 9.804, 11.941], [-6.002, 8.354, 11.936], [-8.229, 4.303, 12.049], [0.185, 4.288, 12.059], [-9.964, 8.433, 12.04], [-2.202, 8.658, 12.107], [-1.482, 2.302, 12.215], [-4.54, 4.804, 12.34], [-5.57, 6.728, 13.644], [3.43, 5.653, 13.664], [-3.195, 3.357, 13.701], [1.027, 6.432, 13.862], [-7.864, 4.311, 14.533], [-10.423, 8.086, 14.521], [-2.472, 8.095, 14.536], [-1.272, 6.128, 14.584], [-9.126, 6.22, 14.684], [0.126, 4.264, 14.689], [-6.87, 6.34, 15.77], [-4.7, 7.893, 15.797], [2.477, 4.501, 15.797], [-11.356, 6.016, 15.817], [-4.258, 2.588, 15.853], [-7.139, 9.024, 15.84], [-2.087, 4.159, 15.852], [-1.746, 1.509, 15.834], [-4.468, 5.238, 15.872], [-6.366, 3.92, 16.811], [-9.025, 7.729, 16.812], [-2.586, 6.595, 16.825], [-9.265, 4.678, 16.817], [0.11, 2.806, 16.834], [0.327, 5.816, 16.842], [-7.642, 5.858, 18.25], [1.73, 3.971, 18.261], [-0.953, 7.735, 18.285], [-3.986, 8.436, 18.265], [-10.64, 6.546, 18.271], [-1.303, 4.664, 18.281], [-5.146, 6.196, 18.304], [-7.808, 9.983, 18.302], [-2.462, 2.42, 18.269], [-6.482, 8.087, 18.296], [2.888, 6.203, 18.263], [-3.81, 4.307, 18.32], [-9.262, 4.701, 19.688], [0.098, 2.806, 19.68], [-2.587, 6.592, 19.694], [-6.368, 3.919, 19.689], [-9.034, 7.702, 19.703], [0.328, 5.807, 19.7], [-7.144, 9.037, 20.685], [-1.791, 1.475, 20.672], [-4.476, 5.254, 20.678], [-6.887, 6.388, 20.757], [2.479, 4.501, 20.764], [-4.2, 2.602, 20.763], [-4.742, 7.906, 20.767], [-11.42, 6.015, 20.766], [-2.053, 4.117, 20.764], [-9.155, 6.202, 21.826], [0.212, 4.306, 21.826], [-2.467, 8.091, 21.809], [-7.819, 4.313, 21.817], [-10.485, 8.091, 21.828], [-1.125, 6.197, 21.818], [-6.081, 9.799, 22.89], [-0.72, 2.226, 22.889], [-3.398, 6.01, 22.858], [-8.222, 8.279, 22.897], [1.15, 6.382, 22.887], [-5.545, 4.495, 22.861], [-5.825, 7.15, 22.952], [-8.476, 10.92, 22.983], [-3.122, 3.358, 22.954], [-10.605, 6.594, 23.971], [-1.23, 4.699, 23.953], [-3.927, 8.484, 23.926], [-7.714, 5.811, 23.953], [1.666, 3.919, 23.964], [-1.011, 7.692, 23.926], [-8.987, 7.746, 25.423], [0.407, 5.835, 25.4], [-6.305, 3.953, 25.331], [-9.344, 4.66, 25.399], [0.056, 2.774, 25.389], [-2.65, 6.56, 25.34], [-6.487, 8.089, 25.349], [2.888, 6.201, 25.376], [-3.796, 4.309, 25.297], [-7.825, 9.974, 25.396], [-2.457, 2.422, 25.339], [-5.146, 6.201, 25.286]]}, "structure_relaxed_in_r2scan": {"lattice_angstrom": [[4.01, 5.671, 0.0], [-12.029, 5.671, 0.0], [-3.494, -1.203, 42.973]], "species": ["W", "W", "W", "W", "W", "W", "W", "Si", "W", "W", "Si", "Si", "W", "W", "W", "Si", "Si", "Si", "Si", "Si", "Si", "Ga", "As", "Ga", "As", "Ga", "As", "Ga", "As", "As", "As", "Ga", "As", "As", "Ga", "Ga", "Ga", "Ga", "Ga", "As", "Ga", "Ga", "As", "As", "As", "Ga", "As", "Ga", "As", "Ga", "As", "Ga", "As", "Ga", "As", "Ga", "As", "Ga", "As", "Ga", "As", "Ga", "As", "Ga", "As", "Ga", "As", "Ga", "As", "Ga", "As", "Ga", "As", "Ga", "As", "Ga", "As", "Ga", "As", "Ga", "As", "Ga", "As", "Ga", "As", "Ga", "As", "Ga", "As", "Ga", "As", "Ga", "As", "Ga", "As", "Ga", "As", "Ga", "As", "Ga", "As", "As", "As", "As", "As", "Ga", "Ga", "Ga", "Ga", "Ga", "Ga", "As", "Ga", "Ga", "As", "As", "As", "As", "Ga", "As", "As", "Ga", "Ga", "Ga", "As", "Si", "Si", "Si", "W", "Si", "Si", "Si", "Si", "Si", "Si", "W", "W", "W", "W", "W", "Si", "W", "Si", "Si", "W", "W", "W", "W", "W", "W", "Si", "Si", "Si", "Si", "Si", "Si", "W", "W", "W", "W", "W", "W", "W", "W", "W", "W", "W", "W", "Si", "Si", "Si", "W", "W", "W", "W", "W", "W", "Si", "Si", "Si", "Si", "Si", "Si", "W", "W", "W", "W", "W", "W", "Si", "Si", "Si", "W", "W", "W", "W", "W", "W", "Si", "Si", "Si", "Si", "Si", "Si", "W", "W", "W", "W", "W", "W"], "cartesian_positions_angstrom": [[-1.494, 3.209, -16.166], [-4.243, 7.06, -16.163], [2.258, 5.891, -16.123], [-7.068, 7.749, -16.126], [-4.478, 4.047, -16.163], [-6.836, 10.797, -16.093], [-2.081, 5.651, -15.292], [-2.303, 8.307, -15.22], [-9.257, 9.103, -15.195], [0.08, 7.231, -15.29], [0.348, 4.581, -15.203], [-8.965, 6.457, -15.117], [0.672, 1.926, -15.071], [-6.572, 5.306, -14.961], [-4.699, 9.462, -14.942], [-3.018, 3.59, -14.122], [3.716, 5.566, -13.978], [-6.983, 9.258, -13.96], [-1.681, 1.761, -13.942], [-5.636, 7.363, -13.909], [-4.217, 5.532, -13.892], [-0.997, 6.344, -13.021], [-7.53, 4.367, -12.675], [1.635, 2.807, -12.546], [-8.285, 9.888, -12.038], [-1.901, 8.341, -11.859], [-4.014, 4.214, -11.782], [-1.89, 2.882, -11.719], [-0.064, 4.462, -11.778], [-5.98, 7.289, -10.344], [-10.01, 7.101, -10.339], [-7.888, 5.724, -10.361], [-2.041, 7.12, -9.769], [-1.976, 1.365, -9.85], [-7.936, 11.338, -9.955], [-4.112, 5.837, -9.854], [-0.03, 5.721, -9.742], [-5.977, 8.417, -8.136], [-9.98, 8.421, -8.141], [-8.076, 4.352, -8.157], [-2.085, 8.629, -7.904], [-2.007, 2.875, -7.951], [-7.979, 9.867, -8.013], [-4.029, 4.262, -7.986], [0.047, 4.18, -7.912], [-8.019, 5.671, -6.015], [-6.015, 7.088, -6.015], [-4.01, 5.671, -6.015], [-2.005, 7.088, -6.015], [0.0, 0.0, -6.015], [-10.024, 7.088, -6.015], [0.0, 5.671, -6.015], [-2.005, 1.418, -6.015], [-6.015, 8.506, -4.01], [-8.019, 4.253, -4.01], [-6.015, 2.835, -4.01], [-4.01, 4.253, -4.01], [2.005, 2.835, -4.01], [-8.019, 9.924, -4.01], [-2.005, 2.835, -4.01], [0.0, 4.253, -4.01], [-8.019, 5.671, -2.005], [-6.015, 7.088, -2.005], [-4.01, 5.671, -2.005], [-2.005, 7.088, -2.005], [-12.029, 5.671, -2.005], [-10.024, 7.088, -2.005], [0.0, 5.671, -2.005], [-2.005, 1.418, -2.005], [-6.015, 8.506, 0.0], [-8.019, 4.253, 0.0], [-6.015, 2.835, 0.0], [-4.01, 4.253, 0.0], [2.005, 2.835, 0.0], [-8.019, 9.924, 0.0], [-2.005, 2.835, 0.0], [0.0, 4.253, 0.0], [-8.019, 5.671, 2.005], [-6.015, 7.088, 2.005], [-4.01, 5.671, 2.005], [-2.005, 7.088, 2.005], [0.0, 0.0, 2.005], [-10.024, 7.088, 2.005], [0.0, 5.671, 2.005], [-2.005, 1.418, 2.005], [-6.015, 8.506, 4.01], [-8.019, 4.253, 4.01], [-6.015, 2.835, 4.01], [-4.01, 4.253, 4.01], [-10.024, 8.506, 4.01], [-8.019, 9.924, 4.01], [-2.005, 2.835, 4.01], [0.0, 4.253, 4.01], [-8.019, 5.671, 6.015], [-6.015, 7.088, 6.015], [-4.01, 5.671, 6.015], [-2.005, 7.088, 6.015], [0.0, 0.0, 6.015], [-10.024, 7.088, 6.015], [0.0, 5.671, 6.015], [-2.005, 1.418, 6.015], [-8.028, 9.885, 7.957], [-8.018, 4.253, 8.038], [0.001, 4.274, 8.021], [-3.994, 4.27, 8.081], [-6.011, 8.526, 7.954], [-1.994, 2.853, 8.006], [-10.046, 8.49, 8.036], [-1.996, 8.504, 8.053], [-8.018, 11.254, 9.943], [-8.051, 5.706, 10.026], [-6.044, 7.092, 9.891], [0.003, 5.705, 10.017], [-4.008, 5.735, 10.086], [-1.949, 1.397, 9.974], [-10.067, 7.064, 10.049], [-1.988, 7.153, 10.132], [-7.994, 9.842, 11.938], [-6.044, 8.341, 11.959], [-8.247, 4.28, 12.064], [0.121, 4.318, 12.039], [-9.994, 8.467, 12.071], [-2.188, 8.64, 12.118], [-1.552, 2.317, 12.202], [-4.534, 4.827, 12.359], [-5.598, 6.717, 13.653], [3.436, 5.712, 13.647], [-3.175, 3.401, 13.71], [1.028, 6.422, 13.888], [-7.867, 4.303, 14.528], [-10.458, 8.091, 14.53], [-2.468, 8.086, 14.552], [-1.285, 6.119, 14.587], [-9.132, 6.234, 14.618], [0.118, 4.252, 14.683], [-6.885, 6.319, 15.748], [-4.712, 7.884, 15.78], [2.476, 4.509, 15.773], [-11.375, 6.033, 15.79], [-4.238, 2.553, 15.826], [-7.139, 9.018, 15.82], [-2.087, 4.148, 15.851], [-1.742, 1.501, 15.853], [-4.48, 5.218, 15.887], [-6.377, 3.907, 16.814], [-9.043, 7.721, 16.779], [-2.588, 6.582, 16.815], [-9.258, 4.677, 16.77], [0.12, 2.802, 16.864], [0.302, 5.79, 16.845], [-7.66, 5.857, 18.229], [1.757, 3.966, 18.26], [-0.942, 7.744, 18.271], [-4.018, 8.423, 18.248], [-10.639, 6.53, 18.254], [-1.307, 4.643, 18.284], [-5.152, 6.185, 18.281], [-7.794, 9.98, 18.268], [-2.459, 2.407, 18.269], [-6.501, 8.07, 18.247], [2.89, 6.194, 18.272], [-3.806, 4.302, 18.304], [-9.253, 4.689, 19.685], [0.119, 2.798, 19.67], [-2.57, 6.594, 19.667], [-6.385, 3.911, 19.663], [-9.043, 7.699, 19.688], [0.322, 5.807, 19.706], [-7.144, 9.028, 20.652], [-1.783, 1.477, 20.658], [-4.474, 5.253, 20.647], [-6.87, 6.378, 20.751], [2.491, 4.492, 20.784], [-4.182, 2.588, 20.766], [-4.759, 7.91, 20.78], [-11.428, 6.013, 20.781], [-2.064, 4.123, 20.771], [-9.148, 6.198, 21.818], [0.211, 4.296, 21.832], [-2.462, 8.088, 21.795], [-7.815, 4.31, 21.822], [-10.482, 8.086, 21.84], [-1.124, 6.193, 21.834], [-6.093, 9.802, 22.883], [-0.732, 2.218, 22.88], [-3.412, 6.018, 22.837], [-8.205, 8.274, 22.889], [1.176, 6.37, 22.867], [-5.528, 4.488, 22.833], [-5.827, 7.156, 22.971], [-8.469, 10.92, 23.025], [-3.116, 3.351, 22.966], [-10.584, 6.599, 23.99], [-1.216, 4.694, 23.98], [-3.903, 8.48, 23.943], [-7.72, 5.804, 23.962], [1.654, 3.918, 23.989], [-1.02, 7.694, 23.949], [-8.963, 7.768, 25.429], [0.417, 5.844, 25.406], [-6.287, 3.952, 25.328], [-9.342, 4.645, 25.411], [0.044, 2.774, 25.385], [-2.651, 6.551, 25.338], [-6.475, 8.088, 25.383], [2.899, 6.2, 25.431], [-3.79, 4.3, 25.299], [-7.808, 9.981, 25.426], [-2.458, 2.417, 25.354], [-5.146, 6.196, 25.292]]}}], "notes_on_the_results": {"notes": ["the search could add or remove atoms at the chemical potentials given, as if from a reservoir, and the interface energy includes what that gained; had the two crystals been their only source, with pure elements left over, the same cells would give 1.80 J/m², or less if those elements reacted in turn", "the calculated gap is 0.2 to 0.4 eV narrower than the measured one"]}, "run_times": ["structure search with the learned potential PET-MAD (210 atoms): 1,292 s on 16 vCPUs (AMD EPYC).", "r²SCAN relaxation in our DFT code (210 atoms): 977 s on 60 vCPUs (Intel Xeon).", "r²SCAN single point in our DFT code (210 atoms): 625 s on 60 vCPUs (Intel Xeon)."]}